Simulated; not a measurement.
{"step": "Cu(dmap)* → Cu(CH3N(CH3)CH2C(CH3)O)* + H*", "abbreviations": {"dmap": "1-dimethylamino-2-propoxide, C5H12NO"}, "face": "η₂-CuAl(001)", "about": "Part of a network of reactions for the thermal atomic layer deposition of CuAl on itself. The slab was cut from the crystal at rev-vdW-DF2's lattice (a = 12.064, b = 4.085, c = 6.914 Å), and is 11.3 Å thick, with its lowest 70% of atoms held and Al and Cu outermost. That cell is monoclinic, with β = 124.9°. In rev-vdW-DF2 it had the lowest surface energy of 43 endings of 6 low-index faces that aren't polar, each in its smallest cell, at chemical potentials midway between those of the film's equilibria with its two neighbouring solids. In rev-vdW-DF2's tests of this slab with Cl, CO and an adatom, a finer k-mesh than the energies' moved an energy of adsorption by up to 0.02 eV (1.6%), a wider cell (where the site was the same) by 0.01 eV (1.1%), and more held layers by 0.05 eV (3.6%), where the percentages are of those energies' mean size. The film is taken to be this form of the crystal, though it may grow in another, or be amorphous.", "method": "Plane-wave PAW DFT in our DFT code. rev-vdW-DF2 made the structures and vibrations, from starts that learned potentials proposed, and r²SCAN+rVV10, optB88-vdW and RPBE are single points on those structures. optB88-vdW is close kin to rev-vdW-DF2, so their agreement shows little, and RPBE has no dispersion, so it binds large fragments too weakly. A star marks what is adsorbed. Each fragment is alone in its cell on a clean face, where a film that grows is crowded and rough. Energies are electronic, with no zero-point energy unless they say so. The slab is Al60Cu55, with its lowest 80 atoms held, in a cell of 1.23 nm² by 30 Å, with a dipole correction. Its k-mesh is 2×2 shifted for structures and 3×3 shifted for energies, which are extrapolated from a Gaussian smearing of 0.2 eV. Each energy had a search for lower electronic states. rev-vdW-DF2's also tested for a magnet, and the other methods have spin only where it found one. Wavenumbers are with the slab held still, so by the reduced mass the stretch of a bond to one of its atoms is too low, by up to about half where that atom is much the lighter. Reactants and products are each at their lowest found, and apart, from runs that aren't among those timed here. Atoms count as bonded within 1.22 times the sum of their covalent radii plus 0.1 Å, and hollows of different stacking aren't told apart.", "search": "The learned potential PET-MAD began 18 scans and 40 guesses with the bonds half made, and refined the lowest, which it also tried at 24 other places. Another learned potential climbed from 32 copies of the lowest tops. DFT tried 4 of the lowest paths, and a lower one may exist. Moves between sites and conformers are taken to be faster than the step. One calculator jumped between all these structures, which is the likely cause of any warning on its trajectory's energy.", "known_errors": ["Against 15 barriers of small molecules on Ru, Rh, Ir and NiAl, derived from measurements (three are those of functionals that match molecular beams, one of them RPBE), the mean absolute error was 0.41 eV (46% of the mean size) in rev-vdW-DF2, 0.50 (55%) in r²SCAN+rVV10, 0.35 (39%) in optB88-vdW and 0.16 (18%) in RPBE. On average rev-vdW-DF2 put the 7 from the gas 0.56 eV (77%) too low, the 5 splittings on the surface 0.29 eV (31%) too low and the 3 recombinations 0.28 eV (22%) too high. In rev-vdW-DF2, 29 differences between them of over 0.2 eV (0.87 on average) were 58% off, and 86% had the right sign. So rev-vdW-DF2 missed our pass mark (0.2 eV and 25%, with differences under 50% off and 85% right in sign). RPBE met it. Trends between faces are barely tested. No measured case had a halogen, a precursor or a large ligand, or was on Mo or a silicide.", "In all 26 whole reactions that were checked against tabulated enthalpies (of metal halides, carbonyls and RuO₄), all four methods put the way from the gaseous precursor to the film too far uphill, by a mean 1.6 to 1.9 eV a molecule (47% to 57% of the mean size). Their spread doesn't show this error, and how it's shared among the steps is unknown.", "A random 162 steps were searched again on PET-MAD alone, about three times as hard and from another seed. In rev-vdW-DF2 its top was over 0.1 eV lower (about 14% of a typical barrier) in 24, and that much higher in 11. Only 10 of the lower ones were converged saddles that lead to the products, and those were at most 0.5 eV lower.", "As a test of the program alone, VASP made r²SCAN+rVV10 single points on the same structures for 1099 steps of smaller fragments without spin. Its barriers differed from our DFT code's by a mean 0.004 eV (0.6% of their mean size), and by at most 0.03."], "outcome": "The top is a saddle that was converged on DFT's forces, with a negative curvature along its mode. DFT relaxations from its two sides gave the structures before and after it. Those could stop at 0.05 eV/Å, so either may be a shelf and no true minimum.", "top_above_the_reactants_eV": {"rev-vdW-DF2": 1.41, "r²SCAN+rVV10": 1.44, "optB88-vdW": 1.45, "RPBE": 1.55, "range": "0.14 eV, 10% of their mean size (0.04 eV without RPBE)"}, "reaction_energy_eV": {"rev-vdW-DF2": 0.41, "r²SCAN+rVV10": 0.6, "optB88-vdW": 0.33, "RPBE": 0.64, "range": "0.31 eV, 63% of their mean size (0.27 eV without RPBE)", "signs": "agree"}, "rates": {"about": "By transition-state theory, at kT/h over the highest in free energy of the top and the two sides, with no tunnelling, diffusion or count of equivalent paths. Where two fragments meet, a constant is per site, and is to be multiplied by both coverages. The adsorbate's atoms vibrate harmonically on a rigid slab, with imaginary modes and those under 50 cm⁻¹ raised to that, which understates the entropy of what is loosely bound.", "°C": [200, 300, 400], "forward": {"rev-vdW-DF2_zero_point_change_to_the_top_eV": -0.21, "rev-vdW-DF2_prefactor_over_the_top_at_300_°C_per_s": "1.0e+13", "log10_rate_constant_per_s": {"rev-vdW-DF2": [0.2, 2.5, 4.1], "r²SCAN+rVV10": [-0.1, 2.2, 3.9], "optB88-vdW": [-0.3, 2.1, 3.8], "RPBE": [-1.4, 1.2, 3.0], "range": [1.6, 1.3, 1.1], "range_without_RPBE": [0.5, 0.4, 0.3]}}, "backward": {"rev-vdW-DF2_zero_point_change_to_the_top_eV": -0.04, "rev-vdW-DF2_prefactor_over_the_top_at_300_°C_per_s": "2.7e+13", "log10_rate_constant_per_s": {"rev-vdW-DF2": [3.2, 5.0, 6.3], "r²SCAN+rVV10": [4.9, 6.4, 7.5], "optB88-vdW": [1.9, 3.9, 5.4], "RPBE": [4.1, 5.8, 6.9], "range": [3.0, 2.5, 2.1], "range_without_RPBE": [3.0, 2.5, 2.1]}}}, "in_rev-vdW-DF2": {"apart": {"Cu(dmap)*": "Cu to 3 Al and 2 Cu; O to 1 Al", "Cu(CH3N(CH3)CH2C(CH3)O)*": "Cu to 3 Al and 2 Cu; C to 1 Al; O to 1 Al", "H*": "H to 1 Al"}, "along_the_path": {"before": {"eV_against_the_top_on_the_structures_mesh": -1.21, "parting_C6–H7_Å": 1.11, "bonded": "Cu to 3 Al and 2 Cu; O to 1 Al"}, "top": {"eV_against_the_top_on_the_structures_mesh": 0.0, "parting_C6–H7_Å": 2.01, "bonded": "Cu to 3 Al and 2 Cu; H to 1 Al; O to 1 Al"}, "after": {"eV_against_the_top_on_the_structures_mesh": -0.09, "parting_C6–H7_Å": 3.08, "bonded": "Cu to 3 Al and 2 Cu; H to 1 Al; O to 1 Al"}}, "at_the_top": {"bonds_to_the_slab_Å": {"Cu1–Al(s)": [2.43, 2.55, 2.79], "Cu1–Cu(s)": [2.47, 2.61], "H7–Al(s)": [1.78], "O8–Al(s)": [1.86]}, "own_bonds_Å": {"C2–C6": 1.48, "Cu1–H7": 1.73, "C6–O8": 1.3, "C6–C9": 1.51, "Cu1–N12": 2.12, "C9–N12": 1.48, "N12–C13": 1.48, "N12–C17": 1.48}, "bader_charge_e": -1.09, "bader_charges_e": {"Cu1": -0.09, "C2": -0.01, "C6": 0.72, "O8": -1.34, "C9": 0.31, "N12": -0.94, "C13": 0.29, "C17": 0.3}, "work_function_eV": {"clean": 4.09, "with_it": 2.91}, "d_band_centre_of_the_bonded_atoms_when_clean_eV": -3.68, "largest_move_of_a_slab_atom_Å": 0.45, "wavenumbers_cm-1": "269i 47 70 86 97 101 120 147 152 182 202 212 227 277 283 306 355 392 445 467 551 598 799 840 895 954 987 999 1012 1068 1084 1120 1152 1173 1191 1232 1243 1303 1327 1375 1385 1388 1405 1422 1424 1430 1435 1449 1452 2715 2826 2884 2889 2934 2989 2994 2996 3023 3027 3041", "structure_Å": "Cu1 0.00 0.00 1.16; C2 1.62 -3.05 3.15; H3 1.35 -3.64 2.24; H4 0.97 -3.37 3.97; H5 2.67 -3.30 3.37; C6 1.48 -1.60 2.85; H7 -0.16 -1.64 1.70; O8 2.29 -1.06 2.00; C9 0.71 -0.73 3.81; H10 1.34 -0.50 4.70; H11 -0.16 -1.30 4.17; N12 0.24 0.54 3.20; C13 1.23 1.62 3.41; H14 0.90 2.52 2.86; H15 1.32 1.85 4.48; H16 2.20 1.31 3.01; C17 -1.07 0.94 3.75; H18 -1.00 1.12 4.84; H19 -1.39 1.87 3.26; H20 -1.81 0.16 3.56; Cu(s) 0.43 -0.15 -1.27; Al(s) -0.96 1.72 -0.27; Al(s) 2.55 -0.61 0.22; Cu(s) 1.51 1.76 -0.04; Al(s) -0.82 -2.19 0.14"}}, "run_times": ["a search for a fragment's poses with the learned potential PET-MAD (135 atoms): 1,109 s on 16 vCPUs (AMD EPYC).", "a search for a step's saddles with the learned potential PET-MAD (135 atoms): 2,604 s on 16 vCPUs (Intel Xeon).", "rev-vdW-DF2 search for a saddle and its ends in our DFT code, with the learned potential PET-MAD choosing the steps, 2 runs (135 atoms): 1,423 to 1,636 s each on 16 vCPUs (Intel Xeon).", "rev-vdW-DF2 relaxation of a slab in our DFT code (115 atoms): 109 s on 16 vCPUs (Intel Xeon).", "rev-vdW-DF2 single point on a slab in our DFT code, with a search for lower electronic states, 3 runs (115 to 135 atoms): 36 to 521 s each on 16 vCPUs (AMD EPYC).", "r²SCAN+rVV10 single point on a slab in our DFT code, with a search for lower electronic states, 2 runs (115 to 135 atoms): 228 to 367 s each on 16 vCPUs (AMD EPYC, Intel Xeon).", "optB88-vdW single point on a slab in our DFT code, with a search for lower electronic states, 2 runs (115 to 135 atoms): 135 to 151 s each on 16 vCPUs (AMD EPYC, Intel Xeon).", "RPBE single point on a slab in our DFT code, with a search for lower electronic states, 2 runs (115 to 135 atoms): 85 to 87 s each on 16 vCPUs (AMD EPYC).", "searches for saddles and their ends with a learned potential, and not DFT (135 atoms): 31 s on one shared H100.", "rev-vdW-DF2 force constants of an adsorbate by finite differences in our DFT code, 4 runs (135 atoms): 693 to 1,638 s each on 16 vCPUs (AMD EPYC, Intel Xeon)."]}